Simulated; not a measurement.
{"formula": "CrAu8Zn2", "space_group": "C2/m", "property": "relaxed structure and formation energy", "method": {"name": "r²SCAN", "program": "dft", "known_error": "On magnetic metals in our tests, it missed measured formation enthalpies by 0.08 eV per atom and volumes by 2% on average. Its competing phases and elements may have used any of our builds. Put on one zero, their energies agreed within 0.13 meV per atom in nine of ten, but about one magnetic run in fifty ended in another state."}, "notes": ["A learned potential took the relaxation's first steps, and DFT finished it. No distortion of lower symmetry was looked for, except any that an order of spins or orbitals brings, so the crystal may be unstable against one.", "The values with spin–orbit coupling rest on a further run, with no atom moved and the spins started along c. All the others leave it out.", "The hull is built from a list of measured and predicted phases of these elements, in the same method. Most of those were relaxed by a learned potential and then loosely by DFT, which in a few left the potential's cell as it was.", "In our tests the cohesive energies of 22 transition metals missed by 0.4 eV per atom on average, and a compound carries its elements' errors in proportion.", "The states at the Fermi level are averaged over about 0.1 eV.", "A label such as Au1 counts that element's sites, in the structure's order.", "The formation energy is relative to antiferromagnetic bcc Cr, fcc Au and hcp Zn.", "Our list of phases has no other structure of this formula, so none was compared.", "r²SCAN puts the magnetic metals Cr, Fe and Co too low in energy beside many of their compounds, so one that has been made can seem unstable, most of all where that element is among its competing phases. In our tests, the formation energies of CoSb, Co₂P, Zr₂Co, HfCo₂, FeGe, FeSi and Cr₃Si lay about 0.1 to 0.2 eV per atom above measured ones, but those of Pt's alloys with Cr or Fe (CrPt₃, FePt, FePt₃ and Fe₃Pt) lay about as far below.", "r²SCAN can give a metal moments that are too large, or that the real one lacks, and can choose the wrong order."], "caution": "Some of these results are doubtful; see the notes after them.", "values": {"formation_energy_eV_per_atom": -0.124, "energy_above_hull_meV_per_atom": 14, "cohesive_energy_eV_per_atom": 3.2, "band_gap_eV": 0.0, "states_at_fermi_level_per_eV_per_atom": 0.3, "unenhanced_sommerfeld_coefficient_mJ_per_K2_per_mol_of_atoms": 0.72, "density_g_per_cm3": 15.89, "volume_Å3_per_atom": 16.7, "magnetic_order": "ferromagnetic", "kind_of_order_is_decided_in_this_method": false, "net_moment_μB_per_formula_unit": 4.08, "formation_energy_with_spin_orbit_eV_per_atom": -0.132, "band_gap_with_spin_orbit_eV": 0.0, "states_at_fermi_level_with_spin_orbit_per_eV_per_atom": 0.32, "dimensions_of_bonding": 3, "is_polar": false, "nearest_neighbours_Å": {"Au–Zn": 2.69, "Cr–Au": 2.79}, "neighbours": {"Cr": "12 Au at 2.79 to 2.93 Å [cuboctahedron]", "Au1": "3 Zn (2 at 2.69 and 1 at 2.87 Å), 8 Au at 2.83 to 3.20 Å and 1 Cr at 2.91 Å", "Au2": "3 Zn (1 at 2.72 and 2 at 2.88 Å), 1 Cr at 2.79 Å and 8 Au at 2.83 to 2.91 Å [cuboctahedron]", "Au3": "3 Zn (2 at 2.75 and 1 at 2.80 Å), 7 Au at 2.83 to 3.00 Å and 2 Cr at 2.93 Å [cuboctahedron]", "Au4": "1 Zn at 2.80 Å, 9 Au at 2.83 to 3.03 Å and 2 Cr at 2.89 Å [cuboctahedron]", "Zn": "10 Au at 2.69 to 2.88 Å and 2 Zn at 3.17 Å [cuboctahedron]"}, "shortest_distances_of_other_pairs_Å": {"Cr–Zn": 3.94}, "lowest_mixture_of_other_formulas": [{"formula": "Au3Zn", "space_group": "Cmce", "share_of_atoms": 0.727, "formation_energy_eV_per_atom": -0.149, "structure_is_from": "the Materials Project"}, {"formula": "CrAu4", "space_group": "I4/m", "share_of_atoms": 0.151, "formation_energy_eV_per_atom": -0.08, "structure_is_from": "the Materials Project"}, {"formula": "CrAu", "space_group": "P4/mmm", "share_of_atoms": 0.121, "formation_energy_eV_per_atom": -0.147, "structure_is_by_analogy": true}], "energy_above_that_mixture_meV_per_atom": 14}, "structure": {"cell": {"a": 14.447, "b": 4.075, "c": 6.597, "beta": 108.91}, "sites": [["Cr", "2a", 0, 0, 0], ["Au", "4i", 0.1033, 0, 0.4593], ["Au", "4i", 0.178, 0, 0.9196], ["Au", "4i", 0.354, 0, 0.7947], ["Au", "4i", 0.4584, 0, 0.2691], ["Zn", "4i", 0.2794, 0, 0.3469]], "relaxed_in": "r²SCAN", "before_relaxation": {"source": "a calculated one from the Alexandria database", "space_group": "C2/m", "cell": {"a": 14.503, "b": 4.157, "c": 6.638, "beta": 109.04}, "sites": [["Cr", "2a", 0, 0, 0], ["Au", "4i", 0.1021, 0, 0.457], ["Au", "4i", 0.1781, 0, 0.9194], ["Au", "4i", 0.3554, 0, 0.7979], ["Au", "4i", 0.4577, 0, 0.2682], ["Zn", "4i", 0.2784, 0, 0.3491]]}}, "notes_on_the_results": {"notes": ["Another state ties with parallel spins, which are shown by convention.", "The magnetic order is undecided, since the lowest states are too close to rank with confidence."]}, "run_times": {"relaxation_and_ground_state": ["The learned potential PET-OMat, first guess at the structure, which DFT may not use (11 atoms): 11 s on 4 vCPUs (AMD EPYC).", "r²SCAN single point (11 atoms, 60 k-points, spin-polarised): 18 s on 4 vCPUs (AMD EPYC).", "r²SCAN single point, 11 runs (spin-polarised): from 8 s (11 atoms, 240 k-points, light settings) to 45 s (22 atoms, 256 k-points) on 16 vCPUs (AMD EPYC), summing to 4.2 min.", "r²SCAN relaxation, 3 runs (spin-polarised, 5 steps): from 20 s (11 atoms, 225 k-points) to 75 s (22 atoms, 256 k-points) on 16 vCPUs (AMD EPYC), summing to 2.2 min.", "r²SCAN single point (22 atoms, 240 k-points, spin-polarised): 3.5 min on 32 vCPUs (Intel Xeon).", "r²SCAN relaxation (22 atoms, 240 k-points, spin-polarised, 8 steps): 23 min on 32 vCPUs (Intel Xeon).", "r²SCAN single point with band energies (11 atoms, 512 k-points, bands at 366 k-points, spin-polarised): 48 s on 16 vCPUs (AMD EPYC).", "r²SCAN single point with density of states (11 atoms, 135 k-points, 1,080-point k-mesh for the density of states, spin-polarised): 15 s on 16 vCPUs (AMD EPYC).", "r²SCAN+SOC single point with density of states (11 atoms, 135 k-points, 1,080-point k-mesh for the density of states): 83 s on 16 vCPUs (AMD EPYC).", "Together these used 17 vCPU-hours."]}}